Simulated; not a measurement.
{"series": "SiH3CH3* → CH3* + SiH3* on tetragonal MoSi₂(112)", "what_changes": "the layer that covers the face", "about": "These values are gathered from the members' own records, and the series may have further members that aren't given here. A pair of members is compared in the methods that have both. The methods disagree on it if two put it in opposite orders, each by more than any stated margin, and it's otherwise too close to tell if one is within that margin. Signs are counted likewise. A percentage is null where the mean size is within the margin. Agreement between methods doesn't show that they're right.", "quantities": [{"quantity": "the top above the free molecule, in eV", "methods_and_checks": ["Plane-wave PAW DFT. rev-vdW-DF2 made the structures and vibrations, from starts that learned potentials proposed, and r²SCAN+rVV10, optB88-vdW and RPBE are single points on those structures. optB88-vdW is close kin to rev-vdW-DF2, so their agreement shows little. RPBE has no dispersion, so it binds large fragments too weakly, to the slab and to each other. A star marks what is adsorbed. Energies are electronic, with no zero-point energy unless they say so. PET-MAD ran with D3 dispersion. A covered cell keeps its whole layer, and no barrier to getting through that is counted. Against 15 barriers of small molecules on Ru, Rh, Ir and NiAl, derived from measurements (three are those of functionals that match molecular beams, one of them RPBE), the mean absolute error was 0.41 eV (46% of the mean size) in rev-vdW-DF2, 0.50 (55%) in r²SCAN+rVV10, 0.35 (39%) in optB88-vdW and 0.16 (18%) in RPBE. On average rev-vdW-DF2 put the 7 from the gas 0.56 eV (77%) too low, the 5 splittings on the surface 0.29 eV (31%) too low and the 3 recombinations 0.28 eV (22%) too high. In rev-vdW-DF2, 29 differences between them of over 0.2 eV (0.87 on average) were 58% off, and 86% had the right sign. So rev-vdW-DF2 missed our pass mark (0.2 eV and 25%, with differences under 50% off and 85% right in sign). RPBE met it. Trends between faces are barely tested. No measured case had a halogen, a precursor or a large ligand, or was on Mo or a silicide. That check is of clean faces. Among spectators only two values were checked, water's binding among O on Ru and CO's barrier to burning among O on Rh (with 0.44 of a layer, against the measured 0.5), and the mean absolute error was 0.18 eV (20% of the mean size) in rev-vdW-DF2, 0.33 (37%) in r²SCAN+rVV10, 0.18 (21%) in optB88-vdW and 0.27 (30%) in RPBE. These are too few for a pass."], "members": [{"member": "none", "rev-vdW-DF2": 0.93, "r²SCAN+rVV10": 0.93, "optB88-vdW": 0.97, "RPBE": 1.62}, {"member": "C6H6*, 3 in the cell, or 1.8 a nm² (C6H6 is benzene, C6H6)", "note": "Its own record lists doubts.", "rev-vdW-DF2": 1.2, "r²SCAN+rVV10": 1.25, "optB88-vdW": 1.22, "RPBE": 2.09}, {"member": "(Cp)*, 6 in the cell, or 3.6 a nm² (Cp is cyclopentadienyl, C5H5)", "note": "Its own record lists doubts. ", "r²SCAN+rVV10": 2.3, "optB88-vdW": 2.29, "RPBE": 3.35}, {"member": "PF3*, 5 in the cell, or 4.0 a nm²", "note": "On the lowest proposed path DFT couldn't converge this step's saddle, so the barrier is only an estimate, which may be too high or too low. Its own record lists doubts. ", "r²SCAN+rVV10": 1.82, "optB88-vdW": 1.57, "RPBE": 2.0}, {"member": "I*, 7 in the cell, or 5.6 a nm²", "note": "Its own record lists doubts. ", "rev-vdW-DF2": 1.92, "r²SCAN+rVV10": 1.95, "optB88-vdW": 2.0, "RPBE": 3.47}, {"member": "Br*, 8 in the cell, or 6.5 a nm²", "note": "Its own record lists doubts. ", "rev-vdW-DF2": 2.08, "r²SCAN+rVV10": 2.14, "optB88-vdW": 2.09, "RPBE": 3.69}, {"member": "CH3*, 8 in the cell, or 6.5 a nm²", "note": "Its own record lists doubts. ", "r²SCAN+rVV10": 2.77, "optB88-vdW": 2.77, "RPBE": 4.13}, {"member": "Cl*, 10 in the cell, or 8.1 a nm²", "note": "Its own record lists doubts. ", "rev-vdW-DF2": 2.23, "r²SCAN+rVV10": 2.34, "optB88-vdW": 2.28, "RPBE": 3.75}, {"member": "CO*, 12 in the cell, or 9.7 a nm²", "note": "On the lowest proposed path DFT couldn't converge this step's saddle, so the barrier is only an estimate, which may be too high or too low. Its own record lists doubts. ", "r²SCAN+rVV10": 2.48, "optB88-vdW": 1.85, "RPBE": 3.2}, {"member": "O*, 15 in the cell, or 12.1 a nm²", "note": "On the lowest proposed path DFT couldn't converge this step's saddle, so the barrier is only an estimate, which may be too high or too low. Its own record lists doubts. ", "rev-vdW-DF2": 0.7, "r²SCAN+rVV10": 0.43, "optB88-vdW": 0.71, "RPBE": 1.73}, {"member": "F*, 21 in the cell, or 16.9 a nm²", "note": "Its own record lists doubts. ", "rev-vdW-DF2": 3.28, "r²SCAN+rVV10": 3.31, "optB88-vdW": 3.09, "RPBE": 4.55}, {"member": "Si*, 21 in the cell, or 16.9 a nm²", "note": "Its own record lists doubts. ", "optB88-vdW": 1.13, "RPBE": 1.73}, {"member": "Mo*, 24 in the cell, or 19.4 a nm²", "note": "Its own record lists doubts.", "rev-vdW-DF2": -1.7, "r²SCAN+rVV10": -2.05, "optB88-vdW": -1.51, "RPBE": -0.81}]}]}